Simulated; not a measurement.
{"formula": "Mg2SiS4", "space_group": "Pnma", "property": "surface energy and band edges", "of": {"face": "(2 0 1)", "termination": "S, with half a plane of Mg at 0.33 Å, MgS at 0.55 Å and S at 0.80 Å beneath it as cut"}, "method": {"name": "r²SCAN on a slab, with HSE06 for the band edges that are marked so", "program": "dft", "known_error": "In our tests on ten faces, ionisation energies were on average 0.4 eV off in HSE06 and 0.8 in r²SCAN, and up to 1.1 and 1.7 too low (MgO), and seven faces' affinities 0.3 and 0.4 eV off on average, and up to 0.9 and 1.2; the surface energy is untested."}, "notes": ["The band edges are the crystal's own, and leave out the face's states in the gap.", "The cut isn't flat, but goes round some atoms.", "The cut breaks 13.9 Mg–S (2.56 to 2.63 Å) bonds per nm², for the two new faces together.", "The slab is bare and stoichiometric. A learned potential (PET-OMat) chose its cut and starting positions, from which r²SCAN relaxed it, with its middle held. A reconstruction may have been missed.", "The remaining notes are on the crystal's structure and ground state.", "The gap in r²SCAN is typically 20 to 30% too narrow, by our tests."], "caution": "Some of these results are doubtful; see the notes after them.", "structure": {"cell": {"a": 12.722, "b": 7.434, "c": 5.926}, "sites": [["Mg", "4a", 0, 0, 0], ["Mg", "4c", 0.2312, 0.25, 0.4927], ["Si", "4c", 0.4105, 0.25, 0.9059], ["S", "4c", 0.065, 0.25, 0.739], ["S", "4c", 0.4078, 0.25, 0.2611], ["S", "8d", 0.1661, 0.5242, 0.2533]], "relaxed_in": "r²SCAN", "starting_structure": "a calculated one from the Materials Project", "slab": {"atoms": 140, "thickness_A": 21.7, "surface_cell": {"a": 7.43, "b": 17.39, "gamma": 90.0}}}, "values": {"surface_energy_J_per_m2": 0.53, "ionisation_energy_eV": 6.45, "electron_affinity_eV": 3.0, "ionisation_energy_hse06_eV": 6.87, "electron_affinity_hse06_eV": 2.85, "gap_at_face_eV": 3.22, "filled_surface_states_above_valence_top_eV": 0.23, "tensile_surface_stress_averaged_over_directions_N_per_m": 0.4, "outer_atoms_move_out_from_slab_middle_A": {"S": 0.07}}, "ground_state": {"method": "r²SCAN", "program": "dft", "energy_above_hull_meV_per_atom": 0, "magnetic_order": "none"}, "notes_on_the_results": {"notes": ["Relaxing moves Mg atoms by up to 1.1 Å, so the values are of a face that has rearranged, and may no longer end as it was cut."]}, "run_times": {"this_property": ["The learned potential PET-OMat, first guess at the structure, which DFT may not use (28 atoms): 11 s on 4 vCPUs (AMD EPYC).", "The learned potential PET-OMat, screening and relaxations of candidate slabs, 3 runs (at most 128 atoms): from 95 s (1 face) to 12 min (13 faces) on 16 vCPUs (AMD EPYC), summing to 19 min.", "r²SCAN relaxation in a fixed cell, 3 runs (cell with vacuum, 5 steps): from 25 s (28 atoms, 9 k-points) to 81 s (112 atoms, 4 k-points) on 16 vCPUs (AMD EPYC), summing to 2.5 min.", "r²SCAN single point, 4 runs (28 atoms): from 16 s (24 k-points) to 31 s (12 k-points, cell with vacuum) on 4 vCPUs (AMD EPYC), summing to 85 s.", "r²SCAN single point, 2 runs (cell with vacuum): 52 s (84 atoms, 6 k-points) and 72 s (112 atoms, 4 k-points) on 16 vCPUs (AMD EPYC).", "r²SCAN relaxation in a fixed cell, 3 runs (cell with vacuum): from 25 s (56 atoms, 9 k-points, 6 steps) to 2.0 min (168 atoms, 4 k-points, 5 steps) on 16 vCPUs (AMD EPYC), summing to 3.5 min.", "r²SCAN single point, 5 runs (cell with vacuum): from 19 s (84 atoms, 2 k-points) to 85 s (168 atoms, 4 k-points) on 16 vCPUs (AMD EPYC), summing to 3.5 min.", "r²SCAN single point (28 atoms, 6 k-points, cell with vacuum): 18 s on 4 vCPUs (AMD EPYC).", "r²SCAN single point with band energies, 3 runs (cell with vacuum): from 63 s (56 atoms, 12 k-points, bands at 22 k-points) to 4.9 min (168 atoms, 4 k-points, bands at 14 k-points) on 16 vCPUs (AMD EPYC), summing to 9.9 min.", "HSE06 single point (28 atoms, 18 k-points): 30 s on 32 vCPUs (AMD EPYC).", "r²SCAN single point with band energies (28 atoms, 18 k-points, bands at 1 k-point): 12 s on 4 vCPUs (AMD EPYC).", "HSE06 single point, 3 runs (cell with vacuum): from 40 s (28 atoms, 6 k-points) to 2.0 min (84 atoms, 2 k-points) on 16 vCPUs (AMD EPYC), summing to 4.4 min.", "Together these used 12 vCPU-hours.", "These runs were for 3 cuts of its faces together."]}}